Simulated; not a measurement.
{"formula": "Sr2FeO3S", "space_group": "P4/nmm", "property": "orbital make-up of the electronic states", "method": {"name": "r²SCAN, with Löwdin's projections of the states", "program": "our DFT code", "known_error": "In our tests on 61 crystals, our DFT code and VASP agreed within 0.05 eV on a centre and 1 point on a share nine times in ten, but another choice of orbitals often changes a share by 10 to 60% of itself, and typically moves a centre by 0.1 eV, or by 0.3 for an early metal's d and 0.7 for a metal's p."}, "notes": ["Our DFT code projects the states on free atoms' orbitals, made orthogonal by Löwdin's method, and our own script averages over energy, so counts and shares are approximate.", "A shell's centre is the mean energy of the middle 80% of its filled states, over all its element's atoms, and its marks are the means around their 10% and 90% points. Its count includes its share of the bonds, so a formally empty shell has one too.", "What a shell has below the lowest energy that is counted, as in the 2s bands of N, O and F, is left out, so its count can be short.", "Energies are from the Fermi level, and states are counted down to −12 eV. A shell may have gaps between its marks, so its centre is a mean and needn't be a level. Weight in a distant band can pull a mark far out, and the centre too.", "Densities of states are of both spins, and are converged to about 5%, except beside narrow peaks and in dips. Those at the Fermi level are averaged over about 0.1 eV, so beside a steep edge they take in its tail.", "The rest of the states lies in shells that aren't named, such as most elements' outer s, or in no orbital, as between the atoms. Most metals' empty p shells aren't projected on, so their neighbours' counts and shares take in part of that weight.", "The empty d shell of Sr is projected on for the shares, and not for the counts.", "The d shell of Sr is wide enough to take in part of the neighbours' states, so its weight at the Fermi level can be too high.", "The remaining notes are on the crystal's structure and ground state.", "Without a U, r²SCAN can turn an insulating oxide or halide with moments into a metal.", "r²SCAN can give a metal moments that are too large, or that the real one lacks, and can choose the wrong order."], "caution": "The crystal's structure or ground state is in some doubt; see the notes after the results.", "values": {"filled_shells": {"Fe 3d": {"electrons_per_atom": 5.8, "centre_eV": -4.91, "lower_mark_eV": -6.4, "upper_mark_eV": -2.1}, "O 2p": {"electrons_per_atom": 5.1, "centre_eV": -3.09, "lower_mark_eV": -5.6, "upper_mark_eV": -1.4}, "S 3p": {"electrons_per_atom": 5.1, "centre_eV": -1.65, "lower_mark_eV": -3.5, "upper_mark_eV": -0.7}}, "states_at_the_fermi_level_per_eV_per_atom": 0.11, "mean_states_per_eV_per_atom_in_ranges_from_the_fermi_level": {"−1.5 to 0 eV": 0.47, "−0.3 to 0 eV": 0.1, "0 to 0.3 eV": 0.13, "0 to 1.5 eV": 0.42}, "shares_at_the_fermi_level_percent": {"Fe 3d": 40, "O 2p": 33, "S 3p": 20, "Sr 4d": 3, "the rest": 4}, "states_at_the_fermi_level_per_eV_per_atom_of_its_element": {"Sr 4d": 0.012, "Fe 3d": 0.32, "O 2p": 0.087, "S 3p": 0.16}}, "structure": {"origin_choice": 2, "cell": {"a": 3.969, "c": 13.521}, "sites": [["Sr", "2c", 0.25, 0.25, 0.0998], ["Sr", "2c", 0.25, 0.25, 0.3601], ["Fe", "2c", 0.25, 0.25, 0.7776], ["O", "2c", 0.25, 0.25, 0.917], ["O", "4f", 0.75, 0.25, 0.2256], ["S", "2c", 0.25, 0.25, 0.5969]], "relaxed_in": "r²SCAN", "starting_structure": "a calculated one from the Alexandria database"}, "ground_state": {"method": "r²SCAN", "program": "our DFT code", "energy_above_hull_meV_per_atom": 155, "magnetic_order": "ferromagnetic", "kind_of_order_is_decided_in_this_method": false}, "notes_on_the_results": {"notes": ["Within 1.5 eV of the Fermi level the density of states, per eV and atom and averaged over about 0.1 eV, is highest (0.96) at −1.15 eV. It stays above half of that from −2.93 to −0.78 eV, which reaches beyond those 1.5 eV. Within 1.5 eV of the Fermi level it is lowest (0.096) at −0.15 eV.", "The remaining notes are on the crystal's structure and ground state.", "The magnetic order is undecided, since the lowest states are too close to rank with confidence."]}, "run_times": {"this_property": ["Our DFT code, r²SCAN single point with density of states, 2 runs (14 atoms, 243 k-points, 1,445-point k-mesh for the density of states, spin-polarised): 31 to 39 s each on 16 vCPUs.", "Of these, the runs added for the analysis of the shells (methods run: r²SCAN) used 10 vCPU-minutes.", "Of these, the runs added for the analysis of the Fermi level (methods run: r²SCAN) used 8.3 vCPU-minutes.", "A calculation may also rest on runs that weren't added for it."]}}